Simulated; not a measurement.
{"property": "core-level binding energies and their shifts (XPS)", "surface": "hydroxylated monoclinic HfO₂(-111), with 2.3 terminal OH and 2.3 bridging OH per nm²", "species": "What this step leaves on the surface.", "step": "Hydrogen transfer between ligands, on hydroxylated monoclinic HfO₂(-111), with 2.3 terminal OH and 2.3 bridging OH per nm²: first Hf(NEtMe)₄ binds at O–H and loses NEtMe as HNEtMe; and in this step one grafted NEtMe takes a hydrogen from another and leaves as HNEtMe", "equation": "O–Hf(NEtMe)₃* → O–Hf(NEtMe)(NMeCHMe)* + HNEtMe", "notation": "A star marks what is bound to the surface. The atoms before a grafted atom count the surface's hydrogens that its ligands have taken, and it may be bonded to more. NEtMe is ethylmethylamido.", "molecules": ["Hf(NEtMe)₄, tetrakis(ethylmethylamido)hafnium (TEMAH)", "HNEtMe, ethylmethylamine"], "structure_from": "r²SCAN+rVV10 in our DFT code relaxed it, after a search with a learned potential. In that functional the step's energy is +2.21 eV, where a negative one is downhill. That doesn't show that the step occurs, and the product may have lower forms.", "series": ["Core levels after a step on several surfaces: first Hf(NEtMe)₄ binds at X–H and loses NEtMe as HNEtMe; and in this step one grafted NEtMe takes a hydrogen from another and leaves as HNEtMe, changing the surface", "Core levels after a step on hydroxylated monoclinic HfO₂(-111), with 2.3 terminal OH and 2.3 bridging OH per nm²: first HfL₄ binds at O–H and loses L as HL; and in this step one grafted L takes a hydrogen from another and leaves as HL, changing the ligand L"], "slab": "The slab was cut from the bulk crystal, with 3 trilayers, of which the lowest is held. Water was split on it, at places that were sought with the learned potential PET-MAD and ranked in r²SCAN+rVV10. Its back has the same ending, which is held too. Here its cell has 78 O, 37 Hf, 26 H, 6 C and 2 N in all, on 1.31 nm², which makes 0.76 of the added species per nm². A terminal OH can lean over to bridge two Hf at almost no change of energy, so an adsorbate can move it. On the like face of ZrO₂ every OH is bridging.", "definition": "A binding energy is the energy that takes one electron out of that atom's core shell, with the other electrons relaxed and the nuclei held, as in the main line of an X-ray photoelectron spectrum (XPS). It counts from the clean face's vacuum level, with the substrate's own lines held where they are on the clean face, as spectra are aligned in practice. A measured spectrum counts from the sample's Fermi level, and so lies several eV lower, so it's the distances between the lines here, the substrate's included, that compare with one. A shift is this line less the other, so that a positive one is a higher binding energy. Its initial-state part is the change in the depth of the shell's Kohn–Sham level without a hole, and its final-state part is the rest, which is negative where the hole is better screened. Satellites, multiplets and vibrations are left out.", "method": "Plane-wave PAW DFT in VASP 6.6.1, in r²SCAN, HSE06 and PBEsol, all on that one structure, with a cutoff of 450 eV, real-space projectors, Gaussian smearing of 0.05 eV, the Γ point, and the Coulomb kernel cut off across the vacuum. The PAW files are O, Hf_sv_GW, H, C and N_GW. Each energy is the difference of two self-consistent total energies, with and without the hole (ΔSCF). The hole is spherical and has no spin, and the rest of the core is frozen. The runs have no spin. The electron leaves the slab. Our own classical correction turns the thin slab, with a hole in every cell, into a thick solid with one hole. It treats the hole as a charge in a layered dielectric (after Komsa and Pasquarello, Phys. Rev. Lett. 110, 095505, 2013), whose permittivity is the slab's own answer to a field in r²SCAN. With a hole the bands' fillings are held, with few or no empty bands, so VASP's warnings of too few bands and of their order are expected. The energy is minimised until a step gains under 3 meV, or for at most 16 steps (twice, if those still gain over 30), in PBEsol from the ground state's orbitals, and then in each other functional from the last one's. That aims at the state which grows out of the ground state, though where the hole pulls an empty level down, electrons can drift into it. Charges are Bader's, from critic2, and count the hole's own. They're only a rough guide to a shift, since a hole makes its atom's basin swell, and the border between two atoms of one element moves easily. So a species' gain of Bader electrons overstates what the hole draws from the slab, most of all where its atom is bonded to the surface. A bond here is a distance within about 0.4 Å of the sum of two covalent radii.", "scale": "The calculation gives only differences, so each functional is made to match one measured line of each element, which no shift depends on: Hf 4f7/2 at 14.2 eV from the Fermi level in hafnium (as given by the X-Ray Data Booklet), with HSE06 made to match r²SCAN on HfCl4 gas instead; N 1s at 405.52 eV in NH3 gas (as given by Jana and Herbert, 2023); C 1s at 290.84 eV in CH4 gas (as given by Wang and Chong, 2025); O 1s at 539.9 eV in H2O gas (as given by Ozaki et al., 2016). ", "known_errors": "Our lab check was on OH, water and small molecules on oxides, half of them on TiO₂. r²SCAN missed 14 measured shifts between two lines of one element in one sample by 0.30 eV on average, or 11% of their mean size (HSE06 by 0.31 eV and PBEsol by 0.29 eV), and by 1.1 at most, and had the right sign in 14 of the 14 of 0.2 eV or more. It missed 4 distances between lines of unlike elements by 0.34 eV on average, or 0.16% (HSE06 by 0.26 eV and PBEsol by 0.53 eV), and by 0.5 at most. That met our own marks. It had no case like this one, with such a species on this sort of substrate, so these values' errors may be larger. A transition metal's own line in a compound is less sure: r²SCAN missed 6 measured shifts of Ti, Cr, Fe and Co between gases by 0.45 eV on average, or 18% (HSE06 by 0.30 eV). The scale of Hf is set in a metallic crystal, and carries over to other materials less well. On such scales r²SCAN's binding energies of gases were off from measurements by -0.1 to +0.1 eV for Sn, -1.2 to -0.3 eV for Ti, -1.1 to -0.3 eV for Cr, +0.3 to +0.4 eV for Fe and +0.2 to +0.9 eV for Co (at most 0.3%), and no other element was tested. A distance between such a line and another element's has that error too, and shifts between like compounds should be surer. On the molecules by which we chose the PAW files, r²SCAN's shifts differed on average from those of all-electron PySCF, whose whole core relaxes, by 0.04 eV for Hf (2%; 3 molecules; 0.25 eV in the final-state part alone), 0.04 eV for N (1%; 8 molecules; 0.02 eV in the final-state part alone), 0.05 eV for C (1%; 10 molecules; 0.03 eV in the final-state part alone) and 0.03 eV for O (2%; 8 molecules; 0.05 eV in the final-state part alone). In tests on a few insulators and semiconductors, a line moved by 0.03 eV on average and 0.16 at most with the holes twice as far apart, at the same coverage (21 holes, in PBEsol); by 0.03 eV on average and 0.10 at most with a thicker slab (9 holes, in PBEsol); by 0.01 eV on average and 0.08 at most with a finer k-mesh (15 holes, in PBEsol); by 0.03 eV on average and 0.13 at most with a cutoff of 600 eV and exact projectors (9 holes, in r²SCAN). Between our thin slabs of one compound, the distance of the substrate's own lines from each other varies by up to about 0.4 eV (0.7 in SrTiO₃). No shift of a surface species from a free molecule was checked against measurements, and such a one also has the error of the face's vacuum level. The lines are for this coverage, and include the field of the species in the other cells. In three PBEsol tests outside metals, a quarter of the coverage moved a line by 0.14 to 0.37 eV, or 14 to 27% of the species' change to the vacuum level. A line also depends on its structure: bonds 0.02 Å shorter moved one molecule's Hf 4f by 0.22 eV.", "substrate": {"about": "Its own lines are of a hole on one atom near the clean slab's middle, which is only 5 Å under its outermost atoms, moved by their initial-state shifts to the mean of that element's atoms there.", "binding_energy_eV": {"Hf 4f7/2": {"r²SCAN": 21.33, "HSE06": 21.31, "PBEsol": 20.97}, "O 1s": {"r²SCAN": 535.2, "HSE06": 535.2, "PBEsol": 535.35}}, "standard_deviation_of_those_atoms'_levels_in_r²SCAN_eV": {"Hf": 0.05, "O": 0.21}, "electronic_permittivity_in_the_slab's_middle_in_r²SCAN": 4.5, "change_of_the_vacuum_level_from_the_clean_face's_in_r²SCAN_eV": -0.62}, "lines": [{"line": "Hf 4f7/2", "atom": "Hf1", "which_is": "Hf in C6H15HfN2, bonded to 2 N and C, and to 2 O of the surface", "atoms_like_it_with_itself": 1, "bond_lengths_ang": {"N": [2.15, 2.16], "C": [2.22], "surface O": [1.92, 2.06]}, "height_over_the_clean_face's_outermost_heavy_atom_ang": 0.7, "binding_energy_eV": {"r²SCAN": 20.43, "HSE06": 20.38, "PBEsol": 20.18}, "shifts": [{"from": "the substrate's own line", "eV": {"r²SCAN": -0.89, "HSE06": -0.92, "PBEsol": -0.79}, "initial-state_part_in_r²SCAN_eV": -0.84, "final-state_part_in_r²SCAN_eV": -0.05}, {"from": "free Hf(NEtMe)4's Hf bonded to 4 N", "eV": {"r²SCAN": 0.3, "HSE06": 0.26, "PBEsol": 0.32}, "initial-state_part_in_r²SCAN_eV": 1.17, "final-state_part_in_r²SCAN_eV": -0.87}], "in_r²SCAN": {"bader_charge_without_and_with_the_hole_e": [2.27, 2.28], "species'_gain_of_bader_electrons_with_the_hole": 0.42, "correction_for_the_hole's_images_already_included_eV": 2.64}}, {"line": "N 1s", "atom": "N2", "which_is": "N in C6H15HfN2, bonded to 2 C and Hf, and to Hf of the surface", "atoms_like_it_with_itself": 1, "bond_lengths_ang": {"C": [1.46, 1.49], "Hf": [2.15], "surface Hf": [2.27]}, "height_over_the_clean_face's_outermost_heavy_atom_ang": 0.5, "binding_energy_eV": {"r²SCAN": 402.72, "HSE06": 402.8, "PBEsol": 402.9}, "shifts": [{"from": "free Hf(NEtMe)4's N bonded to 2 C and Hf", "eV": {"r²SCAN": -0.03, "HSE06": -0.01, "PBEsol": -0.04}, "initial-state_part_in_r²SCAN_eV": 1.07, "final-state_part_in_r²SCAN_eV": -1.1}], "in_r²SCAN": {"bader_charge_without_and_with_the_hole_e": [-1.28, -1.2], "species'_gain_of_bader_electrons_with_the_hole": 0.26, "correction_for_the_hole's_images_already_included_eV": 2.65}}, {"line": "N 1s", "atom": "N3", "which_is": "N in C6H15HfN2, bonded to 2 C and Hf, and to Hf of the surface", "atoms_like_it_with_itself": 1, "bond_lengths_ang": {"C": [1.47, 1.49], "Hf": [2.16], "surface Hf": [2.49]}, "height_over_the_clean_face's_outermost_heavy_atom_ang": 0.9, "binding_energy_eV": {"r²SCAN": 403.25, "HSE06": 403.35, "PBEsol": 403.4}, "shifts": [{"from": "free Hf(NEtMe)4's N bonded to 2 C and Hf", "eV": {"r²SCAN": 0.5, "HSE06": 0.54, "PBEsol": 0.46}, "initial-state_part_in_r²SCAN_eV": 1.48, "final-state_part_in_r²SCAN_eV": -0.98}], "in_r²SCAN": {"bader_charge_without_and_with_the_hole_e": [-1.32, -1.22], "species'_gain_of_bader_electrons_with_the_hole": 0.23, "correction_for_the_hole's_images_already_included_eV": 2.69}}, {"line": "C 1s", "atom": "C4", "which_is": "C in C6H15HfN2, bonded to 3 H and N", "atoms_like_it_with_itself": 2, "bond_lengths_ang": {"H": [1.09, 1.09, 1.1], "N": [1.47]}, "height_over_the_clean_face's_outermost_heavy_atom_ang": 1.7, "binding_energy_eV": {"r²SCAN": 290.55, "HSE06": 290.61, "PBEsol": 290.49}, "shifts": [{"from": "free Hf(NEtMe)4's C bonded to 3 H and N (the mean of 4 such atoms, at 290.79 eV in r²SCAN, which lie from 290.73 to 290.92)", "eV": {"r²SCAN": -0.23, "HSE06": -0.21, "PBEsol": -0.27}, "initial-state_part_in_r²SCAN_eV": 0.65, "final-state_part_in_r²SCAN_eV": -0.88}], "in_r²SCAN": {"bader_charge_without_and_with_the_hole_e": [0.34, -0.78], "species'_gain_of_bader_electrons_with_the_hole": 0.16, "range_of_the_like_atoms'_initial-state_shifts_from_this_one_eV": [0.0, 0.08], "correction_for_the_hole's_images_already_included_eV": 2.78}}, {"line": "C 1s", "atom": "C5", "which_is": "C in C6H15HfN2, bonded to 2 H, N and C", "atoms_like_it_with_itself": 1, "bond_lengths_ang": {"H": [1.09, 1.09], "N": [1.49], "C": [1.53]}, "height_over_the_clean_face's_outermost_heavy_atom_ang": 1.2, "binding_energy_eV": {"r²SCAN": 290.74, "HSE06": 290.8, "PBEsol": 290.71}, "shifts": [{"from": "free Hf(NEtMe)4's C bonded to 2 H, N and C", "eV": {"r²SCAN": -0.08, "HSE06": -0.05, "PBEsol": -0.13}, "initial-state_part_in_r²SCAN_eV": 1.02, "final-state_part_in_r²SCAN_eV": -1.1}], "in_r²SCAN": {"bader_charge_without_and_with_the_hole_e": [0.34, -0.76], "species'_gain_of_bader_electrons_with_the_hole": 0.15, "correction_for_the_hole's_images_already_included_eV": 2.74}}, {"line": "C 1s", "atom": "C6", "which_is": "C in C6H15HfN2, bonded to H, N, C and Hf", "atoms_like_it_with_itself": 1, "bond_lengths_ang": {"H": [1.1], "N": [1.49], "C": [1.51], "Hf": [2.22]}, "height_over_the_clean_face's_outermost_heavy_atom_ang": 1.6, "binding_energy_eV": {"r²SCAN": 288.68, "HSE06": 288.76, "PBEsol": 288.8}, "shifts": [{"from": "free Hf(NEtMe)4's C bonded to 2 H, N and C", "eV": {"r²SCAN": -2.14, "HSE06": -2.1, "PBEsol": -2.04}, "initial-state_part_in_r²SCAN_eV": -0.42, "final-state_part_in_r²SCAN_eV": -1.72}], "in_r²SCAN": {"bader_charge_without_and_with_the_hole_e": [-0.14, -0.86], "species'_gain_of_bader_electrons_with_the_hole": 0.23, "correction_for_the_hole's_images_already_included_eV": 2.74}}, {"line": "C 1s", "atom": "C7", "which_is": "C in C6H15HfN2, bonded to 3 H and C", "atoms_like_it_with_itself": 1, "bond_lengths_ang": {"H": [1.09, 1.09, 1.1], "C": [1.51]}, "height_over_the_clean_face's_outermost_heavy_atom_ang": 2.8, "binding_energy_eV": {"r²SCAN": 289.57, "HSE06": 289.61, "PBEsol": 289.57}, "shifts": [{"from": "free Hf(NEtMe)4's C bonded to 3 H and C", "eV": {"r²SCAN": -0.53, "HSE06": -0.51, "PBEsol": -0.54}, "initial-state_part_in_r²SCAN_eV": 0.38, "final-state_part_in_r²SCAN_eV": -0.91}], "in_r²SCAN": {"bader_charge_without_and_with_the_hole_e": [0.04, -1.09], "species'_gain_of_bader_electrons_with_the_hole": 0.18, "correction_for_the_hole's_images_already_included_eV": 2.95}}, {"line": "C 1s", "atom": "C8", "which_is": "C in C6H15HfN2, bonded to 3 H and C", "atoms_like_it_with_itself": 1, "bond_lengths_ang": {"H": [1.09, 1.09, 1.1], "C": [1.53]}, "height_over_the_clean_face's_outermost_heavy_atom_ang": 2.5, "binding_energy_eV": {"r²SCAN": 290.43, "HSE06": 290.48, "PBEsol": 290.38}, "shifts": [{"from": "free Hf(NEtMe)4's C bonded to 3 H and C", "eV": {"r²SCAN": 0.33, "HSE06": 0.36, "PBEsol": 0.28}, "initial-state_part_in_r²SCAN_eV": 1.3, "final-state_part_in_r²SCAN_eV": -0.97}], "in_r²SCAN": {"bader_charge_without_and_with_the_hole_e": [-0.02, -1.11], "species'_gain_of_bader_electrons_with_the_hole": 0.17, "correction_for_the_hole's_images_already_included_eV": 2.89}}, {"line": "Hf 4f7/2", "atom": "Hf9", "which_is": "surface Hf bonded to 6 O, and to N of the species", "atoms_like_it_with_itself": 2, "bond_lengths_ang": {"O": [2.08, 2.11, 2.11, 2.11, 2.23, 2.3], "species N": [2.27]}, "height_over_the_clean_face's_outermost_heavy_atom_ang": -1.7, "doubt": "Its energy was slow to settle, probably as electrons drifted into a level that the hole pulls down. So every functional's value may include some or all of that transfer, and a measured line may be split, or lie higher. ", "binding_energy_eV": {"r²SCAN": 21.17, "HSE06": 21.19, "PBEsol": 20.79}, "shifts": [{"from": "the substrate's own line", "eV": {"r²SCAN": -0.16, "HSE06": -0.11, "PBEsol": -0.19}, "initial-state_part_in_r²SCAN_eV": -0.06, "final-state_part_in_r²SCAN_eV": -0.1}], "in_r²SCAN": {"bader_charge_without_and_with_the_hole_e": [2.63, 2.72], "range_of_the_like_atoms'_initial-state_shifts_from_this_one_eV": [0.0, 0.23], "correction_for_the_hole's_images_already_included_eV": 2.46}}, {"line": "O 1s", "atom": "O10", "which_is": "surface O bonded to 3 Hf, and to Hf of the species", "atoms_like_it_with_itself": 1, "bond_lengths_ang": {"Hf": [2.22, 2.23, 2.3], "species Hf": [2.06]}, "height_over_the_clean_face's_outermost_heavy_atom_ang": -1.3, "binding_energy_eV": {"r²SCAN": 535.46, "HSE06": 535.48, "PBEsol": 535.59}, "shifts": [{"from": "the substrate's own line", "eV": {"r²SCAN": 0.25, "HSE06": 0.28, "PBEsol": 0.24}, "initial-state_part_in_r²SCAN_eV": 0.24, "final-state_part_in_r²SCAN_eV": 0.01}], "in_r²SCAN": {"bader_charge_without_and_with_the_hole_e": [-1.34, -0.82], "correction_for_the_hole's_images_already_included_eV": 2.49}}, {"line": "O 1s", "atom": "O11", "which_is": "surface O bonded to Hf, and to Hf of the species", "atoms_like_it_with_itself": 1, "bond_lengths_ang": {"Hf": [2.04], "species Hf": [1.92]}, "hydrogen_bonds": ["accepted from O, 1.99 Å from the H"], "height_over_the_clean_face's_outermost_heavy_atom_ang": 0.0, "binding_energy_eV": {"r²SCAN": 534.95, "HSE06": 534.93, "PBEsol": 535.11}, "shifts": [{"from": "the substrate's own line", "eV": {"r²SCAN": -0.26, "HSE06": -0.27, "PBEsol": -0.24}, "initial-state_part_in_r²SCAN_eV": -0.29, "final-state_part_in_r²SCAN_eV": 0.03}], "in_r²SCAN": {"bader_charge_without_and_with_the_hole_e": [-1.24, -0.75], "correction_for_the_hole's_images_already_included_eV": 2.55}}], "agreement_of_the_functionals": {"shifts_whose_sign_they_agree_on": 10, "shifts_whose_sign_they_disagree_on": 0, "other_shifts_within_0.1_eV_of_zero_in_one_or_more": 2, "their_mean_span": "0.07 eV, or 14% of the shifts' mean size"}, "clean_face's_top_atoms'_binding_energies_in_r²SCAN_eV": ["O bonded to H and Hf, 0.0 Å deep: 535.96", "Hf bonded to 7 O, 1.9 Å deep: 21.28", "Hf bonded to 7 O, 2.2 Å deep: 21.59", "O bonded to H and 2 Hf, 0.6 Å deep: 536.22", "O bonded to 3 Hf, 1.3 Å deep: 534.75", "O bonded to 3 Hf, 1.2 Å deep: 535.15", "Hf bonded to 6 O, 1.9 Å deep: 21.52", "O bonded to 4 Hf, 2.8 Å deep: 535.51", "O bonded to 3 Hf, 2.0 Å deep: 534.75", "O bonded to 3 Hf, 1.7 Å deep: 535.11", "O bonded to 3 Hf, 3.2 Å deep: 535.19"], "structure": {"about": "In Å, with z along the outward normal. The atoms with lines are numbered, and the rest of the species and the slab's nearest atoms follow.", "cell_ang": [[11.87, 0.0, 0.0], [-4.945, 11.033, 0.0], [0.0, 0.0, 25.0]], "atoms": ["Hf1 0.00 0.00 0.00", "N2 1.09 -1.85 -0.18", "N3 0.74 2.03 0.17", "C4 1.84 2.52 1.01", "C5 -0.50 2.77 0.54", "C6 0.04 -2.05 0.86", "C7 0.45 -2.79 2.11", "C8 -1.13 2.26 1.84", "Hf9 0.91 -2.00 -2.44", "O10 0.49 0.14 -2.00", "O11 -1.79 0.10 -0.69", "H -1.47 1.21 1.75", "H -0.45 2.33 2.69", "H -2.03 2.83 2.08", "H -0.28 3.84 0.62", "H -1.25 2.68 -0.25", "H 2.70 1.86 0.93", "H 2.17 3.52 0.70", "H 1.55 2.57 2.06", "C 2.28 -1.31 0.48", "H 1.16 -2.25 2.74", "H 0.89 -3.78 1.89", "H -0.44 -2.97 2.72", "H -0.78 -2.59 0.37", "H 3.00 -0.93 -0.23", "H 2.75 -2.07 1.12", "H 2.02 -0.48 1.19", "H -2.69 -1.66 -0.90", "Hf -1.68 0.52 -2.68", "O 2.00 -3.76 -2.67", "O 0.93 -2.15 -4.54", "O 2.92 -1.35 -2.45", "O -0.38 -3.57 -1.86", "H 3.69 2.03 -0.94", "Hf 1.39 2.16 -2.23", "O -1.17 -1.46 -3.26", "O 3.15 1.29 -1.34", "O 0.31 4.02 -1.89", "O -0.39 2.11 -3.44", "O 4.41 3.60 -0.68", "O -2.73 2.36 -2.46", "O -3.63 -0.03 -2.70", "O -1.19 7.21 -0.72", "O 2.36 1.14 -3.79", "O -2.52 4.94 -1.32", "O -3.20 -2.39 -1.32", "H -0.36 7.15 -0.24", "H -2.00 5.70 -0.95", "Hf -1.48 3.95 -2.94", "Hf 4.10 0.26 -2.94", "H 5.24 3.57 -0.20"]}, "run_times": ["the ground state of a slab in VASP, in PBEsol and then r²SCAN and then HSE06, with its answer to a field (149 atoms): 3,445 s on 16 vCPUs (Intel Xeon).", "a core hole of a slab in VASP, in PBEsol and then r²SCAN and then HSE06, 11 runs (149 atoms): 2,318 to 3,376 s each on 16 vCPUs (AMD EPYC, Intel Xeon)."]}